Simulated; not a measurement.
{"formula": "Pd2AuSn2", "space_group": "P3m1", "property": "Mössbauer parameters", "of": {"nucleus": "119Sn"}, "method": {"name": "r²SCAN", "program": "dft", "known_error": "In our tests its isomer shifts missed 27 measured ones by 0.12 mm/s on average, and its splittings were typically a quarter off, and too large for tin(II)."}, "notes": ["The parameters are for atoms at rest. Velocities are for the γ ray of 23.87 keV. The splitting has the sign of eQVzz, for the excited level's tabulated quadrupole moment Q of −132 mb (Stone, IAEA, INDC(NDS)-0833, 2021). A site's number counts its element's sites in the structure's order.", "The isomer shift is against CaSnO₃ or SnO₂, from the density at the nucleus by a straight line that is fitted to the measured shifts of 27 sites. How well it ranks similar crystals hasn't been tested.", "Spin–orbit coupling is left out, which can move the gradients at and beside Au and Sn. In our tests it moved some heavy elements' by next to nothing, and Bi's in Bi₂Se₃ by over half."], "caution": "The crystal's structure or ground state is in some doubt; see the notes after the results.", "structure": {"cell": {"a": 4.462, "c": 5.658}, "sites": [["Pd", "1a", 0, 0, 0], ["Pd", "1b", "1/3", "2/3", 0.2664], ["Au", "1a", 0, 0, 0.5133], ["Sn", "1b", "1/3", "2/3", 0.7555], ["Sn", "1c", "2/3", "1/3", 0.1817]], "relaxed_in": "r²SCAN", "starting_structure": "a calculated one from the Materials Project"}, "values": {"sites": {"Sn1": {"isomer_shift_mm_per_s": 2.03, "quadrupole_splitting_mm_per_s": 0.76, "Vzz_1e21_V_per_m2": -9.12, "asymmetry": 0, "Vzz_axis": "along c (towards a neighbouring Pd)"}, "Sn2": {"isomer_shift_mm_per_s": 1.93, "quadrupole_splitting_mm_per_s": -2.21, "Vzz_1e21_V_per_m2": 26.7, "asymmetry": 0, "Vzz_axis": "along c"}}, "mean_isomer_shift_mm_per_s": 1.98}, "ground_state": {"method": "r²SCAN", "program": "dft", "energy_above_hull_meV_per_atom": 45, "magnetic_order": "none"}, "notes_on_the_results": {"notes": ["By Löwdin's projections, Sn1's valence shell holds 1.55 s and 2.66 p electrons, of which the p orbital along the axis of Vzz holds 0.94 electrons, and the two across it 0.86 each on average; Sn2's valence shell holds 1.47 s and 2.63 p electrons, of which the p orbital along the axis of Vzz holds 0.69 electrons, and the two across it 0.97 each on average. These counts move charge from anions to cations, so they compare only between sites with like neighbours, and to about 0.03 electron. In our tests such counts followed large changes of a gradient, but not always those of about 10%. In a few test crystals an s electron was worth about +3.6 mm/s of shift, and a p electron −0.4.", "The remaining notes are on the crystal's structure and ground state.", "Another structure of this formula, one from Alexandria in space group C2/c, lies 6 meV per atom below the crystal."]}, "run_times": {"this_property": ["r²SCAN single point with electric field gradients (5 atoms, 3,888 k-points): 18 s on 16 vCPUs (AMD EPYC).", "r²SCAN single point with electric field gradients (5 atoms, 2,156 k-points): 25 s on 4 vCPUs (AMD EPYC).", "r²SCAN single point (5 atoms, 972 k-points): 24 s on 4 vCPUs (AMD EPYC).", "Together these used 8.1 vCPU-minutes."]}}